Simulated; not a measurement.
{"formula": "KH4F5", "space_group": "I4_1/a", "property": "elastic stiffness", "method": {"name": "r²SCAN, from the stresses under strains of about 1% with the atoms relaxed, at 0 K", "program": "dft", "known_error": "In our tests of r²SCAN on semiconductors and insulators without moments, the bulk modulus was typically 6% from the measured one (167 crystals), and the shear modulus 4%, mostly too high (57)."}, "notes": ["The constants are the independent ones, in Voigt's notation, with x along a and y in the plane of a and b.", "The first three moduli are a polycrystal's, as Hill's means of Reuss's and Voigt's bounds, and they give the sound speeds and the Debye temperature. The hydrostatic bulk modulus is a single crystal's, in the limit of zero pressure. The minimum conductivity is Cahill's estimate of what vibrations alone would carry in the same solid fully disordered, at high temperature, and isn't the crystal's.", "An elastically stable crystal can still have unstable vibrations.", "The remaining notes are on the crystal's structure and ground state.", "The gap of a halide in r²SCAN is typically 25 to 35% too narrow, by our tests."], "caution": "The crystal's structure or ground state is in some doubt; see the notes after the results.", "structure": {"origin_choice": 2, "cell": {"a": 6.215, "c": 12.791}, "sites": [["K", "4a", 0, 0.25, 0.125], ["H", "16f", 0.1218, 0.0961, 0.6885], ["F", "4b", 0, 0.25, 0.625], ["F", "16f", 0.2045, 0.4927, 0.2714]], "relaxed_in": "r²SCAN", "starting_structure": "a measured one from the Crystallography Open Database"}, "values": {"bulk_modulus_GPa": 14.4, "shear_modulus_GPa": 6.8, "young_modulus_GPa": 17.6, "poisson_ratio": 0.3, "elastically_stable": true, "elastic_constants_GPa": {"C11": 21.4, "C12": 12.1, "C13": 10.4, "C33": 21.0, "C44": 7.8, "C66": 9.2, "C16": 0.2}, "density_g_per_cm3": 1.86, "hydrostatic_bulk_modulus_GPa": 14.4, "bulk_modulus_bounds_GPa": [14.4, 14.4], "shear_modulus_bounds_GPa": [6.6, 7.0], "universal_anisotropy_index": 0.35, "bulk_over_shear_modulus": 2.12, "young_moduli_along_x_y_z_GPa": [13.3, 13.3, 14.5], "linear_compressibilities_along_x_y_z_per_TPa": [21.8, 21.8, 26.1], "longitudinal_sound_speed_km_per_s": 3.55, "transverse_sound_speed_km_per_s": 1.91, "mean_sound_speed_km_per_s": 2.14, "debye_temperature_K": 275, "minimum_lattice_thermal_conductivity_W_per_m_K": 0.77}, "measured": ["Measured: density 1.7 g/cm³ (scheelite type, single crystal, X-ray density, single-crystal X-ray diffraction)."], "ground_state": {"method": "r²SCAN", "program": "dft", "energy_above_hull_meV_per_atom": 0, "magnetic_order": "none"}, "notes_on_the_results": {"notes": ["The remaining notes are on the crystal's structure and ground state.", "Its volume ends 8% smaller than in the measured structure from which it began, which is beyond the usual error."]}, "run_times": {"this_property": ["r²SCAN relaxation in a fixed cell for the elastic constants, 5 runs (20 atoms, 75 k-points): from 5 s (1 step) to 15 s (6 steps) on 16 vCPUs (AMD EPYC), summing to 53 s."]}}